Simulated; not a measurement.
{"formula": "CaYAgTe2S", "space_group": "Cmcm", "property": "Bader charges", "method": {"name": "r²SCAN+rVV10, with Bader's analysis of the density", "program": "our DFT code", "known_error": "In our tests on over 100 crystals, our DFT code's and VASP's mean charges of an element differed by 0.01 e in the median, and by about 0.3 e at most, in perchlorates, where our DFT code's match a calculation with all the electrons."}, "notes": ["A Bader charge is not an oxidation state: in a salt it's usually smaller, and in an alloy it also counts how the atoms share the space.", "Our own script averages the atoms' charges, and gives any maximum of the density on a bond between two like atoms of a non-metal or metalloid to those atoms.", "The values leave out spin–orbit coupling.", "The remaining notes are on the crystal's structure and ground state.", "r²SCAN+rVV10 puts Cu's and Ag's filled d levels too high, so such a compound's gap is typically 0.6 to 1.1 eV too narrow, and can close.", "With spin–orbit coupling a gap in r²SCAN+rVV10 is usually too narrow, so it needn't be nearer the real one than the gap without."], "structure": {"cell": {"a": 4.258, "b": 14.173, "c": 10.429}, "sites": [["Ag", "4c", 0, 0.4839, 0.25], ["Ca", "4c", 0, 0.7264, 0.25], ["Y", "4a", 0, 0, 0], ["Te", "8f", 0, 0.3492, 0.0592], ["S", "4c", 0, 0.0843, 0.25]], "relaxed_in": "r²SCAN+rVV10", "starting_structure": "a calculated one from the Open Quantum Materials Database"}, "values": {"mean_charges_e": {"Ag": 0.08, "Ca": 1.52, "Y": 1.9, "Te": -1.12, "S": -1.25}, "mean_basin_volumes_Å3": {"Ag": 20.4, "Ca": 14.9, "Y": 15.5, "Te": 39.8, "S": 26.9}}, "ground_state": {"method": "r²SCAN+rVV10", "program": "our DFT code", "energy_above_hull_meV_per_atom": 92, "magnetic_order": "none"}, "run_times": {"this_property": ["Our DFT code, r²SCAN+rVV10 single point with Bader charges (12 atoms, 144 k-points): 20 s on 4 vCPUs (AMD EPYC)."]}}